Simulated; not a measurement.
{"film": "amorphous In–Ga–Zn oxide (In:Ga:Zn = 1:1:2)", "defect": "one added H", "series": "Added H atoms in amorphous In–Ga–Zn oxide (In:Ga:Zn = 1:1:2), from site to site", "method": "Plane-wave PAW DFT in our DFT code, at the one k-point (¼, ¼, ¼) and at the film's own fixed lattice. r²SCAN found the structures, with the middle of a smooth cutoff at 330 eV in the searches and then at 540 eV. HSE06, DD-PBE0 and HISS are single points at those structures, at 510 eV. DD-PBE0 has 1/ε∞ = 0.28 of exact exchange, by the film's calculated ε∞, and HISS is a double range-separated hybrid. An even number of electrons was relaxed without spin, and then tested for a lower magnetic state in r²SCAN, but in the hybrids only at saddles with a narrow gap. \"HSE06, relaxed\" is no single point, but has each structure converged again in HSE06. At each charge DFT relaxed starting structures about the site, and for a full shell that stayed there a learned potential proposed more. The lowest form at the site was taken, which needn't be the lowest in the cell. Where hops were searched, it then settled, step by step, into any lower minimum that it reaches with its electrons kept, either over less than 0.2 eV or, if that minimum is no hop away, by a way no higher than its lowest hop. Values are for the settled form unless they say otherwise. H was searched throughout one sphere, of radius 3.5 Å about an O, so its forms lie at different places. At +1 it's a hydroxyl. At −1 it was searched as H⁻ on metal, and separately as a hydroxyl beside two electrons that metals trap within 4.2 Å of the H, and a level takes the lower of those in each method unless it says otherwise. That second search mostly began by drawing two metals together as the O between them made way. It had no learned potential, hops or settling, so how fast its form arises is unknown, and charge 0 wasn't started from it. A formation energy has the Fermi level at the conduction edge, counts O from ½O₂ and H from ½H₂ at rest, and has Kumagai and Oba's correction for a charge's images. A level (q/q′) is the Fermi level at which those charges tie. Levels are counted from the same method's conduction edge in the perfect cell, with its atoms at rest, so a negative one is in the gap and a positive one in the band. That edge is at Γ, from a 2×2×2 mesh. Electrons that spread over more than a quarter of the atoms are the band's, and give no value. Atoms' shares and charges, lengths and harmonic wavenumbers are r²SCAN's. A free energy adds the ideal gas and three modes for each atom that comes or goes, and no other change in the film's vibrations or edges. To see whether the glass itself had relaxed, each full shell's form was undone, with any missing O put back in the best of up to 25 holes. A form one hop away wasn't, and may include such a gain. It's the end of one of the lowest few hops, and others may end lower. In, Ga and Zn count as bonded to O within 2.65, 2.35 and 2.5 Å, and to H within 2.45, 2.2 and 2.25. A bond to O is broken or made if it passes that by 0.15 Å on both sides. Coordinates are in Å from the O, the vacant site, the H or the middle of two H.", "film's_making": "The film is modelled by 8 cubic, periodic and stoichiometric cells of 162 atoms, with no surface and no hydrogen of their own. A learned potential cooled each from a melt, at 30 K/ps from 1,900 to 700 K, at no pressure. Most compositions were cooled more slowly, but those like this one then tend to crystallise. r²SCAN relaxed the cells to zero pressure, though a cube keeps a shear stress of about 1 GPa, and aged them: it put a vacancy (neutral, and +2) or a proton at each O, or a hydride beside each metal atom, relaxed, undid that and relaxed again, and kept any form that was over 0.04 eV lower with no O–O or metal–metal bond. A wider search can still find lower ones. A sputtered or ALD film isn't made so, and its structure may differ.", "known_errors": "At 34 sites r²SCAN's search was repeated with twice the effort and another seed. Of their 60 forms, 49 kept their energy within 0.05 eV. Seven came out lower, by up to 0.4 eV (about 30% of r²SCAN's gap), and four higher, by up to 0.75. Forms in five compositions were relaxed again in cells eight times as large, in r²SCAN at the lower cutoff and with no new search. Some bare vacancies then gave their electrons to the band, and fell by 0.4 to 1.5 eV (30% of r²SCAN's gap or more), so the small cell can hold forms that a film wouldn't. They were all three neutral ones whose filled level lay within 0.3 eV of the conduction edge, three of 13 from there to 0.7, and seven of nine at +1 within 0.6, but none of 13 deeper forms. With electrons kept at the defect, 39 levels moved by 0.05 eV (root mean square; 4% of that gap), and 81 formation energies by 0.06, but 20 others, in which more than five atoms move over 0.5 Å, by 0.18 (15%). At the same structures, 16 r²SCAN levels differed in VASP by 0.04 eV, and 40 formation energies by 0.07 (root mean squares; 3 and 5% of the gap). From each method's conduction edge, 29 levels lay on average 0.57 eV higher in r²SCAN than in the RPA with G₀W₀'s edge, and 0.40 higher in HSE06 (19 and 14% of G₀W₀'s gap). DD-PBE0's and HISS's differed from the RPA's by 2 and 5% of it (root mean squares), though their gaps are 17% wider. Those tests were made before the hydroxyl was searched at −1. With about twice the starts its energy stayed within 0.05 eV at 17 of 24 sites, fell at six, by up to 0.3 eV (about 25% of r²SCAN's gap), and rose at one, by 0.4. A site then also starts from the whole cell's other minima, which lowered about one in eight, by a median of 0.3 eV and up to 1.2. Others may be missed by as much. In cells eight times as large, 20 forms with two electrons trapped beside one H were relaxed again too. Five of the nine whose filled level lay over r²SCAN's conduction edge or within 0.3 eV of it gave them to the band, but none of 11 deeper ones. With their electrons kept, their levels moved by 0.05 eV (root mean square; 3% of r²SCAN's gap). With the hydroxyl, 13 r²SCAN levels differed in VASP by 0.02 eV (2% of the gap), and 11 lay on average 0.57 eV over the RPA's, HSE06's 0.36 over, DD-PBE0's 0.04 under and HISS's 0.06 over (19, 12, 1 and 2% of G₀W₀'s gap). The correction for images puts its whole charge at the H, which by a model of two point charges lowers its level by about 0.02 eV.", "lab_check": "We found no measured thermodynamic level or formation energy of this defect in an amorphous film, so those and their trends with composition are unchecked. r²SCAN and HSE06 make H a shallow donor in crystalline ZnO, In₂O₃ and β-Ga₂O₃, as H or muonium is observed to be, while DD-PBE0 and HISS put its (+1/−1) level 0.3 eV under β-Ga₂O₃'s conduction edge. In dense amorphous InGaZnO₄ each method makes the lowest H⁺ stabler than the lowest H⁻ up to the conduction edge, in all eight cells, and in HSE06 no neutral atom was stable at any of 58 sites, as measured carriers and muons imply. A hydroxyl beside two trapped electrons, which was searched after that check, is stabler than the cell's lowest H⁺ at the edge in one of them in DD-PBE0 and HISS, and in none in r²SCAN or HSE06. With no bar set, H⁻'s filled level there (at the 50 or so sites where it stood out from the valence band) was on average 27% shallower in HSE06 than a measured state that grows with H but may be OH's, and 3 to 6% deeper in HISS and DD-PBE0. Five of hydrogen's harmonic wavenumbers in crystalline ZnO and In₂O₃ were 5.3% from measured ones in r²SCAN (root mean square, with the stretches' anharmonicity taken out), which just misses our bar of 5%. HSE06's gap of amorphous InGaZnO₄ is 21% under measured ones, and DD-PBE0's and HISS's are 8 to 9% over.", "cell": {"atoms": "In18 Ga18 Zn36 O90", "side_Å": 12.8, "film's_density_g/cm³": 5.67}, "site": "cell 6, site 120, an O that was chosen at random, apart from its cell's others", "cell's_gap_eV": {"r²SCAN": 1.37, "HSE06": 2.51, "DD-PBE0": 3.5, "HISS": 3.43, "HSE06, relaxed": 2.55}, "calculated_static_permittivity_in_the_correction": 11.5, "charges": [{"charge": "+1", "starting_structures": "53, of which 13 went to another place or bonding", "hydrogen_is": "a hydroxyl", "hydrogen": [{"nearest_O_Å": 1.002, "next_O_Å": 1.61, "between_those_O_Å": 2.6, "nearest_O's_metals": "Zn at 1.98 Å (5 O), Zn at 2.05 Å (4 O), In at 2.33 Å (6 O)", "Bader_charge_e": 0.61}], "from_the_chosen_site_Å": 3.3, "film's_change": {"furthest_move": "Zn by 1.06 Å", "move_over_0.5_Å": "2 Zn and 1 O", "bonds_broken": "3 Zn–O", "bonds_made": "1 Zn–O"}, "atoms_within_3.5_Å_xyz": "H 0.00 0.00 0.00; O 0.69 0.73 -0.03; O -1.10 -1.15 -0.19; Zn 0.90 0.28 -2.02; Zn -2.33 0.38 0.23; Ga -0.12 -2.32 0.85; Zn 2.15 0.23 1.20; O 0.68 -1.36 2.20; O -1.58 0.76 2.05; In -0.29 2.35 1.31; O -1.88 2.30 -0.26; Zn -1.48 -2.06 -1.84; O -0.27 -1.02 -3.00; Zn 0.01 0.13 3.18; O 1.30 1.63 2.57; O 0.34 2.06 -2.61; O 1.28 -3.10 -0.08; O 2.64 -0.42 -2.10", "H's_wavenumbers_cm⁻¹": [2964, 1126, 1074], "formation_energy_eV": {"r²SCAN": -0.48, "HSE06": -0.29, "DD-PBE0": 0.1, "HISS": -0.02, "HSE06, relaxed": -0.27}, "of_which_the_images'_correction_in_r²SCAN_eV": 0.12, "a_lower_form_one_hop_away": {"hop": "the proton moves to another O", "barrier_in_r²SCAN_eV": 0.56, "formation_energy_eV": {"r²SCAN": -1.02, "HSE06": -0.86, "DD-PBE0": -0.48, "HISS": -0.63, "HSE06, relaxed": -0.83}}, "to_add_for_a_free_energy_eV": {"for its H, against 0.05 bar of H₂": {"100 °C": 0.44}}}, {"charge": "0", "searched_without": "any start from the hydroxyl beside trapped electrons, which with one electron may be a form too, and the lowest", "starting_structures": "2, of which 1 gave electrons to the conduction band", "hydrogen_is": "H on metal", "hydrogen": [{"nearest_O_Å": 2.276, "its_metals": "Zn at 1.75 Å (5 O)", "Bader_charge_e": -0.13}], "from_the_chosen_site_Å": 2.95, "film's_change": {"furthest_move": "O by 0.12 Å"}, "formation_energy_eV": {"r²SCAN": 2.07, "HSE06": 2.34, "DD-PBE0": 2.36, "HISS": 2.44, "HSE06, relaxed": 2.32}}, {"charge": "−1", "searched_as": "H⁻ on metal", "starting_structures": "45, of which 7 went to another place or bonding and 12 gave electrons to the conduction band", "hydrogen_is": "H on metal", "hydrogen": [{"nearest_O_Å": 2.505, "its_metals": "Zn at 1.68 Å (4 O), In at 2.05 Å (5 O)", "Bader_charge_e": -0.48}], "from_the_chosen_site_Å": 3.35, "film's_change": {"furthest_move": "Zn by 0.45 Å"}, "atoms_within_3.5_Å_xyz": "H 0.00 0.00 0.00; Zn -1.53 0.70 -0.11; In 1.87 0.25 0.81; Zn -0.57 -1.84 1.32; O 0.69 -0.66 2.32; O 2.20 0.42 -1.24; O -0.45 2.18 -1.32; Ga 0.79 1.09 -2.23; O -0.71 -2.50 -0.71; O -2.29 -1.00 1.06; O 1.09 2.25 1.55; O -1.77 1.73 1.62; O -0.35 -0.12 -3.05; In -0.27 1.12 2.94; O -2.79 -0.14 -1.54; O 2.56 -1.97 0.32; Zn -2.68 -1.95 -0.60; Zn -0.10 -2.12 -2.65; Zn 2.73 -1.46 -1.56", "H's_wavenumbers_cm⁻¹": [1463, 871, 728], "highest_filled_Kohn–Sham_level_with_over_8%_on_H,_where_near_or_over_the_valence_edge_eV": {"r²SCAN": -0.76, "HSE06": -1.66, "DD-PBE0": -2.61, "HISS": -2.42, "HSE06, relaxed": -1.69}, "formation_energy_eV": {"r²SCAN": 1.49, "HSE06": 1.39, "DD-PBE0": 0.98, "HISS": 1.13, "HSE06, relaxed": 1.35}, "of_which_the_images'_correction_in_r²SCAN_eV": 0.13, "to_add_for_a_free_energy_eV": {"for its H, against 0.05 bar of H₂": {"100 °C": 0.31, "250 °C": 0.43}}}, {"charge": "−1", "searched_as": "a hydroxyl beside two trapped electrons", "starting_structures": "91, of which 6 trapped their charge elsewhere in the film, 53 gave electrons to the conduction band and 11 went to another place or bonding", "hydrogen_is": "a hydroxyl", "hydrogen": [{"nearest_O_Å": 1.0, "next_O_Å": 1.63, "between_those_O_Å": 2.6, "nearest_O's_metals": "Zn at 1.97 Å (6 O), Ga at 2.17 Å (5 O), In at 2.22 Å (5 O)", "Bader_charge_e": 0.62}], "trapped_electrons": {"of_the_highest_filled_level": "In with 3 O has 24% (and gains 0.88 e), Zn with 3 O has 13% (and gains 0.28 e)", "closest_of_those_metals": "In–Zn at 2.75 Å, against 3.57 in the perfect film"}, "from_the_chosen_site_Å": 3.15, "film's_change": {"furthest_move": "O by 3.37 Å", "move_over_0.5_Å": "1 O, 1 Zn and 1 In", "bonds_broken": "3 In–O and 4 Zn–O", "bonds_made": "1 Ga–O and 2 Zn–O"}, "atoms_within_3.5_Å_xyz": "H 0.00 0.00 0.00; O 0.15 0.98 0.15; O -0.51 -1.44 -0.57; Zn -1.57 1.93 0.30; Zn -2.37 -0.90 -0.21; Zn 0.11 -1.08 -2.41; Ga 0.94 1.97 -1.60; O -2.23 -0.13 1.54; In 2.00 1.44 1.29; O -0.18 0.93 -2.69; Zn -0.82 -0.75 2.66; O 0.89 0.36 2.75; O 2.54 1.36 -0.71; O -2.68 0.89 -1.12; Zn 2.93 -0.51 -1.10; Zn -0.66 -3.24 -0.08; O -0.24 3.29 -0.88", "H's_wavenumbers_cm⁻¹": [2984, 1128, 1027], "trapped_electrons'_Kohn–Sham_level_eV": {"r²SCAN": -0.71, "HSE06": -1.43, "DD-PBE0": -2.32, "HISS": -1.98, "HSE06, relaxed": -1.43}, "formation_energy_eV": {"r²SCAN": 1.11, "HSE06": 0.89, "DD-PBE0": 0.5, "HISS": 0.67, "HSE06, relaxed": 0.87}, "of_which_the_images'_correction_in_r²SCAN_eV": 0.1, "to_add_for_a_free_energy_eV": {"for its H, against 0.05 bar of H₂": {"100 °C": 0.44}}, "relaxed_at_+1,_in_r²SCAN_at_the_lower_cutoff": {"over_the_form_given_at_+1_eV": 1.0, "film's_furthest_atom_from_its_first_place_Å": 3.29}}], "level_(+1/−1)_from_the_conduction_edge_eV": {"r²SCAN": 0.8, "HSE06": 0.59, "DD-PBE0": 0.2, "HISS": 0.34, "HSE06, relaxed": 0.57}, "that_level_with_each_form_at_−1_eV": {"searched as H⁻ on metal": {"r²SCAN": 0.99, "HSE06": 0.84, "DD-PBE0": 0.44, "HISS": 0.57, "HSE06, relaxed": 0.81}, "searched as a hydroxyl beside two trapped electrons": {"r²SCAN": 0.8, "HSE06": 0.59, "DD-PBE0": 0.2, "HISS": 0.34, "HSE06, relaxed": 0.57}}, "that_level_with_the_lower_forms_one_hop_away_eV": {"r²SCAN": 1.07, "HSE06": 0.87, "DD-PBE0": 0.49, "HISS": 0.65, "HSE06, relaxed": 0.85}, "stable_charge_at_the_conduction_edge,_before_any_hop": {"r²SCAN": "+1", "HSE06": "+1", "DD-PBE0": "+1", "HISS": "+1", "HSE06, relaxed": "+1"}, "those_methods_agree_on_it": true, "notes": ["In the second form at −1, the film doesn't go back once the defect is undone, but in r²SCAN stays 2.75 eV over where it began."], "note_on_the_runs": "A run of rough relaxations has up to four, with the time of all and the steps of the longest.", "run_times": ["rough r²SCAN relaxations of a search, in our DFT code, 32 runs (162 to 163 atoms): 47 to 501 s each on 8 vCPUs (AMD EPYC, Intel Xeon).", "relaxations with a learned potential, and not DFT, 2 runs (163 atoms): 4 to 6 s each on one shared H100.", "r²SCAN relaxation and single point, in our DFT code, 6 runs (162 to 163 atoms): 196 to 478 s each on 8 vCPUs (AMD EPYC, Intel Xeon).", "single points in HSE06, DD-PBE0, HISS, with the search for lower states, in our DFT code, 4 runs (162 to 163 atoms): 47 to 72 s each on one H200.", "HSE06 relaxation and single point, in our DFT code, 4 runs (162 to 163 atoms): 20 to 36 s each on one H200.", "r²SCAN force constants by finite differences, in our DFT code, 3 runs (163 atoms): 302 to 480 s each on 8 vCPUs (AMD EPYC, Intel Xeon).", "the molecule H₂ in each method, in our DFT code (2 atoms): 43 s on one H200.", "rough r²SCAN relaxations of a search, in our DFT code, 25 runs (162 to 163 atoms): 235 to 1,480 s each on 4 vCPUs (AMD EPYC, Intel Xeon).", "single points in HSE06, DD-PBE0, HISS, with the search for lower states, in our DFT code (163 atoms): 70 s on one H100.", "HSE06 relaxation and single point, in our DFT code (163 atoms): 25 s on one H100.", "r²SCAN relaxation and single point, in our DFT code (162 atoms): 12 s on one H200.", "single points in r²SCAN, HSE06, DD-PBE0, HISS, with the search for lower states, in our DFT code (162 atoms): 113 s on one H200.", "single points in HSE06, with the search for lower states, in our DFT code (162 atoms): 34 s on one H200."]}